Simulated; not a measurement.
{"formula": "Sc3Ni8Ir", "space_group": "R3m", "property": "plasma frequency and Fermi velocity", "method": {"name": "r²SCAN", "program": "The DFT code and BoltzTraP2 26.3.1", "known_error": "In our tests on 28 metals, its plasma frequencies missed the measured ones by 13% in the median and were mostly too high, most of all in the magnets Fe and FeSn, at 1.7 and 2.6 times the measured."}, "notes": ["BoltzTraP2 interpolated the bands from 396 irreducible k-points. The sums over the Fermi surface are at 300 K, without spin–orbit coupling. The plasma frequency is Drude's, unscreened. All electrons are taken to have one mean free path λ, which isn't calculated. Correlations that make electrons heavier are left out.", "These are the figures of the magnetic order that is given, and can change much with that order.", "The remaining notes are on the crystal's structure and ground state.", "r²SCAN can give a metal moments that are too large, or that the real one lacks, and can choose the wrong order."], "structure": {"cell": {"a": 4.782, "c": 23.555}, "sites": [["Sc", "3a", 0, 0, 0], ["Sc", "3a", 0, 0, 0.1313], ["Sc", "3a", 0, 0, 0.518], ["Ni", "3a", 0, 0, 0.3194], ["Ni", "3a", 0, 0, 0.8195], ["Ni", "9b", 0.167, 0.833, 0.4024], ["Ni", "9b", 0.1686, 0.8314, 0.9031], ["Ir", "3a", 0, 0, 0.6371]], "relaxed_in": "r²SCAN", "starting_structure": "a calculated one from the Alexandria database"}, "values": {"plasma_frequency_eV": 2.3, "rms_fermi_velocity_1e5_m_per_s": 1.74, "resistivity_times_mean_free_path_1e-16_ohm_m2": 19.4, "lowest_plasma_frequency_eV": 2.18, "highest_plasma_frequency_eV": 2.35, "resistivity_times_mean_free_path_along_best_axis_1e-16_ohm_m2": 18.8, "resistivity_times_mean_free_path_along_worst_axis_1e-16_ohm_m2": 20.7, "spin_polarisation_of_current_percent": 21}, "ground_state": {"method": "r²SCAN", "program": "dft", "energy_above_hull_meV_per_atom": 46, "magnetic_order": "ferromagnetic"}, "notes_on_the_results": {"notes": ["The plasma frequency is 2.35 eV in the ab plane and 2.18 along c, with a root mean square of 2.30.", "The resistivity times λ is 18.8 × 10⁻¹⁶ Ω m² in the ab plane and 20.7 along c, with a harmonic mean of 19.4.", "The mean plasma frequency is 1.79 eV for the majority spin and 1.44 eV for the minority spin, which add in squares. In these sums the two spins have 0.20 and 0.67 states per eV and atom, with root-mean-square velocities of 2.85 and 1.24 × 10⁵ m/s. With one relaxation time, the current's spin polarisation is 21%, in favour of the majority spin."]}, "run_times": {"this_property": ["r²SCAN single point with band energies, 5 runs (12 atoms, 784 k-points, spin-polarised): from 27 s (bands at 58 k-points) to 1.9 min (bands at 320 k-points) on 16 vCPUs, summing to 4.6 min.", "BoltzTraP2, band interpolation and Boltzmann transport, 3 runs (12 atoms): from 11 s (17 bands, 58 irreducible k-points) to 13 s (18 bands, 396 irreducible k-points) on 4 vCPUs (AMD EPYC), summing to 36 s.", "Together these used 76 vCPU-minutes."]}}